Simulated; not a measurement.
{"formula": "Y3NiSi3", "space_group": "C2/m", "property": "plasma frequency and Fermi velocity", "method": {"name": "r²SCAN", "program": "The DFT code and BoltzTraP2 26.3.1", "known_error": "In our tests on 28 metals, its plasma frequencies missed the measured ones by 13% in the median and were mostly too high, most of all in the magnets Fe and FeSn, at 1.7 and 2.6 times the measured."}, "notes": ["BoltzTraP2 interpolated the bands from 1662 irreducible k-points. The sums over the Fermi surface are at 300 K, without spin–orbit coupling. The plasma frequency is Drude's, unscreened. All electrons are taken to have one mean free path λ, which isn't calculated. Correlations that make electrons heavier are left out.", "These are the figures of the magnetic order that is given, and can change much with that order."], "caution": "The crystal's structure or ground state is in some doubt; see the notes after the results.", "values": {"plasma_frequency_eV": 2.2, "rms_fermi_velocity_1e5_m_per_s": 2.45, "resistivity_times_mean_free_path_1e-16_ohm_m2": 27.4, "lowest_plasma_frequency_eV": 1.98, "highest_plasma_frequency_eV": 2.53, "resistivity_times_mean_free_path_along_best_axis_1e-16_ohm_m2": 20.7, "resistivity_times_mean_free_path_along_worst_axis_1e-16_ohm_m2": 34.4, "spin_polarisation_of_current_percent": -3}, "structure": {"cell": {"a": 10.375, "b": 4.192, "c": 13.579, "beta": 110.75}, "sites": [["Y", "4i", 0.0309, 0, 0.3813], ["Y", "4i", 0.1017, 0, 0.9215], ["Y", "4i", 0.2485, 0, 0.228], ["Ni", "4i", 0.2521, 0, 0.5988], ["Si", "4i", 0.3575, 0, 0.4576], ["Si", "4i", 0.3868, 0, 0.9233], ["Si", "4i", 0.4505, 0, 0.763]], "relaxed_in": "r²SCAN", "starting_structure": "a calculated one from the Open Quantum Materials Database"}, "ground_state": {"method": "r²SCAN", "program": "dft", "energy_above_hull_meV_per_atom": 31, "magnetic_order": "ferromagnetic", "kind_of_order_is_decided_in_this_method": false}, "notes_on_the_results": {"notes": ["The plasma frequency is 2.53 eV along a, 2.05 normal to the ab plane and 1.98 along b, with a root mean square of 2.20.", "The resistivity times λ is 20.7 × 10⁻¹⁶ Ω m² at 4° from a, 31.2 at 4° from the normal to the ab plane and 34.4 along b, with a harmonic mean of 27.4.", "The mean plasma frequency is 1.53 eV for the majority spin and 1.58 eV for the minority spin, which add in squares. In these sums the two spins have 0.24 and 0.37 states per eV and atom, with root-mean-square velocities of 2.74 and 2.25 × 10⁵ m/s. With one relaxation time, the current's spin polarisation is 3%, in favour of the minority spin.", "The remaining notes are on the crystal's structure and ground state.", "The crystal lies 31 meV per atom above another structure of this formula, one from our own calculations in space group C2/m too but with its atoms arranged differently.", "The magnetic order is undecided, since a rougher run with opposed spins, which are slight within the atomic spheres, ended near or below parallel spins and wasn't followed up. DFT often gives a metal weak moments that the real one lacks, so this one's may not be real."]}, "run_times": {"this_property": ["r²SCAN single point with band energies, 9 runs (14 atoms, 400 k-points, spin-polarised): from 50 s (bands at 82 k-points) to 2.1 min (bands at 614 k-points) on 16 vCPUs (AMD EPYC), summing to 12 min.", "BoltzTraP2, band interpolation and Boltzmann transport, 4 runs (14 atoms, 16 bands): from 5 s (82 irreducible k-points) to 19 s (1,662 irreducible k-points) on 4 vCPUs (AMD EPYC), summing to 37 s.", "Together these used 3.2 vCPU-hours."]}}